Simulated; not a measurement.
{"series": "O K edges: added H atoms in amorphous In–Zn oxide (In:Zn = 1:1)", "what_changes": "the site", "about": "These values are gathered from the members' own records, and the series may have further members that aren't given here. A pair of members is compared in the methods that have both. The methods disagree on it if two put it in opposite orders, each by more than any stated margin, and it's otherwise too close to tell if one is within that margin. Signs are counted likewise. A percentage is null where the mean size is within the margin. Agreement between methods doesn't show that they're right.", "quantities": [{"quantity": "the edge of a hydroxyl's O at charge +1, in eV", "methods_and_checks": ["Plane-wave PAW DFT in VASP 6.6.1, with the potentials In_d, Ga_d_GW, Zn, O and H, at 450 eV, in a periodic amorphous cell of about 72 metal atoms, made self-consistent at the one k-point (¼, ¼, ¼). Each run begins with a rough one in PBEsol, which in a charged cell gives a BRMIX warning, as it starts from neutral atoms. Every run is a single point at a structure that r²SCAN relaxed in our DFT code, in a cell that a learned potential had quenched. A defect's structure is a minimum from a search about one site. It needn't be the lowest there, nor its charge the stable one. The cell has one defect for about 100 O, and a uniform background cancels any charge. Its O are matched to the perfect film's by the least movement, which also names any vacant site, and a distance from the defect is from the nearest of that site and its H. The O K edge is the absorption of X-rays by one O's 1s electron, in the dipole approximation, as the mean of three polarisations. The cell is made self-consistent, without spin, with a whole 1s electron or half of one taken from that O and from the cell, in the meta-GGA r²SCAN or LAK. With that density held, the empty levels are found at four special k-points. A line's energy is its level, plus the cost in total energy of the whole hole in the same functional, plus one constant for each method, which puts crystalline ZnO's highest peak at 537.6 eV, the median of seven published spectra, which span 1.1 eV. Lines are Gaussians, 1 eV wide at half height, and there are no vibrations or excitations of a second electron. Everything is for 528 to 548 eV. The edge is where the cross-section first reaches 0.25 Mb, the mean energy is weighted by it, and a peak is a maximum that stands out by 3% of the highest. An initial-state shift is the depth of r²SCAN's 1s level with no hole, less the mean in the perfect cell. For that, the levels of the half of the atoms that lie furthest from the defect are aligned with the perfect cell's. The O is the hydroxyl's, or at a vacancy the one within 4 Å whose level the vacancy changes most, up or down. It's compared with the O at the same site of the perfect film. A film's spectrum would be the mean over all its O. The initial-state shifts aren't corrected for the charged defect's periodic images or background. In, Ga and Zn count as bonded to O within 2.65, 2.35 and 2.5 Å, and to H within 2.45, 2.2 and 2.25, and H to O within 1.3. At three sites in r²SCAN with a whole hole, a 3×3×3 mesh in place of the four k-points changed the cross-section by 1% on average, and moved the edge and peaks by at most 0.1 eV, though a faint peak can come or go. No larger cell was tried, and no second code has repeated a spectrum. Six measured peaks of crystalline β-Ga₂O₃, In₂O₃ and Mg(OH)₂ were compared with our nearest ones. On the scale that we had fixed beforehand, from the highest peaks of ZnO and MgO, r²SCAN's with a whole hole were 1.0 eV off on average, or 30% of the peaks' spacing, which misses our bar of 15%. That matched different peaks of MgO, so after seeing the spectra we set the scale here on ZnO alone. On it the miss is 0.5 eV (15%) with a whole hole in either functional, which is no fresh test. Half a hole does as well on the oxides, but gives no separate first peak in the hydroxide. The heights weren't checked, and we found no measured spectrum of a film like these or of a defect."], "members": [{"member": "cell 1, site 74, O 74 (In2Zn)", "note": "Its form leaves a lasting rearrangement of the film.", "r²SCAN, whole hole": 533.12, "r²SCAN, half a hole": 533.06, "LAK, whole hole": 533.19}, {"member": "cell 1, site 76, O 96 (In2Zn)", "note": "Its form leaves a lasting rearrangement of the film.", "r²SCAN, whole hole": 533.55, "r²SCAN, half a hole": 533.59, "LAK, whole hole": 533.6}, {"member": "cell 1, site 87, O 84 (Zn3)", "note": "Its form leaves a lasting rearrangement of the film. Its form relaxes to another structure in HSE06.", "r²SCAN, whole hole": 533.6, "r²SCAN, half a hole": 533.79, "LAK, whole hole": 533.57}, {"member": "cell 1, site 97, O 146 (In3)", "note": "Its form leaves a lasting rearrangement of the film.", "r²SCAN, whole hole": 533.47, "r²SCAN, half a hole": 533.54, "LAK, whole hole": 533.45}, {"member": "cell 2, site 108, O 154 (InZn2)", "note": "Its form leaves a lasting rearrangement of the film.", "r²SCAN, whole hole": 533.9, "r²SCAN, half a hole": 533.95, "LAK, whole hole": 533.94}, {"member": "cell 2, site 135, O 117 (In2Zn)", "r²SCAN, whole hole": 533.21, "r²SCAN, half a hole": 533.18, "LAK, whole hole": 533.32}, {"member": "cell 2, site 75, O 113 (In3)", "r²SCAN, whole hole": 532.67, "r²SCAN, half a hole": 532.76, "LAK, whole hole": 532.73}, {"member": "cell 2, site 93, O 121 (InZn2)", "r²SCAN, whole hole": 533.6, "r²SCAN, half a hole": 533.95, "LAK, whole hole": 533.48}, {"member": "cell 3, site 123, O 91 (Zn3)", "r²SCAN, whole hole": 533.05, "r²SCAN, half a hole": 533.01, "LAK, whole hole": 533.06}, {"member": "cell 3, site 139, O 129 (In2Zn)", "note": "Its form leaves a lasting rearrangement of the film.", "r²SCAN, whole hole": 532.3, "r²SCAN, half a hole": 532.12, "LAK, whole hole": 532.38}, {"member": "cell 3, site 153, O 151 (In3)", "note": "Its form leaves a lasting rearrangement of the film.", "r²SCAN, whole hole": 532.41, "r²SCAN, half a hole": 532.26, "LAK, whole hole": 532.48}, {"member": "cell 3, site 90, O 90 (InZn2)", "r²SCAN, whole hole": 533.21, "r²SCAN, half a hole": 533.11, "LAK, whole hole": 533.3}, {"member": "cell 4, site 109, O 122 (In3)", "note": "Its form leaves a lasting rearrangement of the film.", "r²SCAN, whole hole": 533.16, "r²SCAN, half a hole": 533.08, "LAK, whole hole": 533.26}, {"member": "cell 4, site 139, O 85 (In2Zn)", "r²SCAN, whole hole": 533.09, "r²SCAN, half a hole": 533.01, "LAK, whole hole": 533.19}, {"member": "cell 4, site 161, O 161 (Zn3)", "note": "Its form leaves a lasting rearrangement of the film.", "r²SCAN, whole hole": 533.6, "r²SCAN, half a hole": 533.81, "LAK, whole hole": 533.57}, {"member": "cell 5, site 105, O 105 (InZn2)", "r²SCAN, whole hole": 533.09, "r²SCAN, half a hole": 532.96, "LAK, whole hole": 533.13}, {"member": "cell 5, site 127, O 127 (InZn2)", "r²SCAN, whole hole": 533.59, "r²SCAN, half a hole": 533.66, "LAK, whole hole": 533.54}, {"member": "cell 5, site 148, O 78 (In2)", "r²SCAN, whole hole": 533.05, "r²SCAN, half a hole": 533.04, "LAK, whole hole": 533.07}, {"member": "cell 5, site 97, O 97 (In2Zn)", "r²SCAN, whole hole": 533.07, "r²SCAN, half a hole": 532.96, "LAK, whole hole": 533.17}, {"member": "cell 6, site 116, O 116 (In2Zn)", "r²SCAN, whole hole": 532.88, "r²SCAN, half a hole": 532.72, "LAK, whole hole": 532.96}, {"member": "cell 6, site 132, O 109 (InZn2)", "note": "Its form leaves a lasting rearrangement of the film.", "r²SCAN, whole hole": 533.54, "r²SCAN, half a hole": 533.62, "LAK, whole hole": 533.62}, {"member": "cell 6, site 148, O 85 (In3)", "r²SCAN, whole hole": 533.04, "r²SCAN, half a hole": 532.9, "LAK, whole hole": 533.11}, {"member": "cell 6, site 82, O 161 (In3)", "note": "Its form lies over another that a wider search found at its site.", "r²SCAN, whole hole": 532.41, "r²SCAN, half a hole": 532.27, "LAK, whole hole": 532.46}, {"member": "cell 6, site 82, from a later search, O 161 (In3)", "note": "Its form leaves a lasting rearrangement of the film.", "r²SCAN, whole hole": 532.45, "r²SCAN, half a hole": 532.28, "LAK, whole hole": 532.51}, {"member": "cell 7, site 108, O 142 (In2Zn)", "r²SCAN, whole hole": 533.19, "r²SCAN, half a hole": 533.2, "LAK, whole hole": 533.26}, {"member": "cell 7, site 131, O 117 (In3)", "r²SCAN, whole hole": 533.27, "r²SCAN, half a hole": 533.16, "LAK, whole hole": 533.37}, {"member": "cell 7, site 147, O 73 (Zn3)", "r²SCAN, whole hole": 533.68, "r²SCAN, half a hole": 533.74, "LAK, whole hole": 533.73}, {"member": "cell 7, site 151, O 137 (In2Zn)", "r²SCAN, whole hole": 533.26, "r²SCAN, half a hole": 533.35, "LAK, whole hole": 533.33}], "agreement": {"margin": 0.1, "all methods": {"on_each_member's_sign": {"agree": 28, "disagree": 0}, "on_each_pair's_order": {"agree": 294, "disagree": 3, "too_close_to_tell": 81}}, "r²SCAN, half a hole against r²SCAN, whole hole": {"on_each_member's_sign": {"agree": 28, "disagree": 0}, "on_each_pair's_order": {"agree": 301, "disagree": 0, "too_close_to_tell": 77}, "mean_difference": -0.0136, "mean_absolute_difference_as_percent_of_the_mean_size": 0.0, "mean_absolute_difference_in_changes_between_members_as_percent_of_their_mean_size": 30.8}, "LAK, whole hole against r²SCAN, whole hole": {"on_each_member's_sign": {"agree": 28, "disagree": 0}, "on_each_pair's_order": {"agree": 303, "disagree": 0, "too_close_to_tell": 75}, "mean_difference": 0.0471, "mean_absolute_difference_as_percent_of_the_mean_size": 0.0, "mean_absolute_difference_in_changes_between_members_as_percent_of_their_mean_size": 12.1}}}, {"quantity": "the mean energy of a hydroxyl's O at charge +1, in eV", "methods_and_checks": ["Plane-wave PAW DFT in VASP 6.6.1, with the potentials In_d, Ga_d_GW, Zn, O and H, at 450 eV, in a periodic amorphous cell of about 72 metal atoms, made self-consistent at the one k-point (¼, ¼, ¼). Each run begins with a rough one in PBEsol, which in a charged cell gives a BRMIX warning, as it starts from neutral atoms. Every run is a single point at a structure that r²SCAN relaxed in our DFT code, in a cell that a learned potential had quenched. A defect's structure is a minimum from a search about one site. It needn't be the lowest there, nor its charge the stable one. The cell has one defect for about 100 O, and a uniform background cancels any charge. Its O are matched to the perfect film's by the least movement, which also names any vacant site, and a distance from the defect is from the nearest of that site and its H. The O K edge is the absorption of X-rays by one O's 1s electron, in the dipole approximation, as the mean of three polarisations. The cell is made self-consistent, without spin, with a whole 1s electron or half of one taken from that O and from the cell, in the meta-GGA r²SCAN or LAK. With that density held, the empty levels are found at four special k-points. A line's energy is its level, plus the cost in total energy of the whole hole in the same functional, plus one constant for each method, which puts crystalline ZnO's highest peak at 537.6 eV, the median of seven published spectra, which span 1.1 eV. Lines are Gaussians, 1 eV wide at half height, and there are no vibrations or excitations of a second electron. Everything is for 528 to 548 eV. The edge is where the cross-section first reaches 0.25 Mb, the mean energy is weighted by it, and a peak is a maximum that stands out by 3% of the highest. An initial-state shift is the depth of r²SCAN's 1s level with no hole, less the mean in the perfect cell. For that, the levels of the half of the atoms that lie furthest from the defect are aligned with the perfect cell's. The O is the hydroxyl's, or at a vacancy the one within 4 Å whose level the vacancy changes most, up or down. It's compared with the O at the same site of the perfect film. A film's spectrum would be the mean over all its O. The initial-state shifts aren't corrected for the charged defect's periodic images or background. In, Ga and Zn count as bonded to O within 2.65, 2.35 and 2.5 Å, and to H within 2.45, 2.2 and 2.25, and H to O within 1.3. At three sites in r²SCAN with a whole hole, a 3×3×3 mesh in place of the four k-points changed the cross-section by 1% on average, and moved the edge and peaks by at most 0.1 eV, though a faint peak can come or go. No larger cell was tried, and no second code has repeated a spectrum. Six measured peaks of crystalline β-Ga₂O₃, In₂O₃ and Mg(OH)₂ were compared with our nearest ones. On the scale that we had fixed beforehand, from the highest peaks of ZnO and MgO, r²SCAN's with a whole hole were 1.0 eV off on average, or 30% of the peaks' spacing, which misses our bar of 15%. That matched different peaks of MgO, so after seeing the spectra we set the scale here on ZnO alone. On it the miss is 0.5 eV (15%) with a whole hole in either functional, which is no fresh test. Half a hole does as well on the oxides, but gives no separate first peak in the hydroxide. The heights weren't checked, and we found no measured spectrum of a film like these or of a defect."], "members": [{"member": "cell 1, site 74, O 74 (In2Zn)", "note": "Its form leaves a lasting rearrangement of the film.", "r²SCAN, whole hole": 539.29, "r²SCAN, half a hole": 539.92, "LAK, whole hole": 539.29}, {"member": "cell 1, site 76, O 96 (In2Zn)", "note": "Its form leaves a lasting rearrangement of the film.", "r²SCAN, whole hole": 539.16, "r²SCAN, half a hole": 539.77, "LAK, whole hole": 539.12}, {"member": "cell 1, site 87, O 84 (Zn3)", "note": "Its form leaves a lasting rearrangement of the film. Its form relaxes to another structure in HSE06.", "r²SCAN, whole hole": 539.2, "r²SCAN, half a hole": 539.79, "LAK, whole hole": 539.14}, {"member": "cell 1, site 97, O 146 (In3)", "note": "Its form leaves a lasting rearrangement of the film.", "r²SCAN, whole hole": 539.07, "r²SCAN, half a hole": 539.73, "LAK, whole hole": 539.01}, {"member": "cell 2, site 108, O 154 (InZn2)", "note": "Its form leaves a lasting rearrangement of the film.", "r²SCAN, whole hole": 539.37, "r²SCAN, half a hole": 540.01, "LAK, whole hole": 539.33}, {"member": "cell 2, site 135, O 117 (In2Zn)", "r²SCAN, whole hole": 539.14, "r²SCAN, half a hole": 539.72, "LAK, whole hole": 539.17}, {"member": "cell 2, site 75, O 113 (In3)", "r²SCAN, whole hole": 538.77, "r²SCAN, half a hole": 539.21, "LAK, whole hole": 538.74}, {"member": "cell 2, site 93, O 121 (InZn2)", "r²SCAN, whole hole": 539.38, "r²SCAN, half a hole": 540.06, "LAK, whole hole": 539.33}, {"member": "cell 3, site 123, O 91 (Zn3)", "r²SCAN, whole hole": 539.42, "r²SCAN, half a hole": 539.99, "LAK, whole hole": 539.44}, {"member": "cell 3, site 139, O 129 (In2Zn)", "note": "Its form leaves a lasting rearrangement of the film.", "r²SCAN, whole hole": 539.59, "r²SCAN, half a hole": 540.04, "LAK, whole hole": 539.63}, {"member": "cell 3, site 153, O 151 (In3)", "note": "Its form leaves a lasting rearrangement of the film.", "r²SCAN, whole hole": 539.41, "r²SCAN, half a hole": 539.77, "LAK, whole hole": 539.44}, {"member": "cell 3, site 90, O 90 (InZn2)", "r²SCAN, whole hole": 539.28, "r²SCAN, half a hole": 539.89, "LAK, whole hole": 539.31}, {"member": "cell 4, site 109, O 122 (In3)", "note": "Its form leaves a lasting rearrangement of the film.", "r²SCAN, whole hole": 539.68, "r²SCAN, half a hole": 540.19, "LAK, whole hole": 539.71}, {"member": "cell 4, site 139, O 85 (In2Zn)", "r²SCAN, whole hole": 539.49, "r²SCAN, half a hole": 540.05, "LAK, whole hole": 539.53}, {"member": "cell 4, site 161, O 161 (Zn3)", "note": "Its form leaves a lasting rearrangement of the film.", "r²SCAN, whole hole": 539.6, "r²SCAN, half a hole": 540.3, "LAK, whole hole": 539.62}, {"member": "cell 5, site 105, O 105 (InZn2)", "r²SCAN, whole hole": 539.42, "r²SCAN, half a hole": 540.02, "LAK, whole hole": 539.39}, {"member": "cell 5, site 127, O 127 (InZn2)", "r²SCAN, whole hole": 539.53, "r²SCAN, half a hole": 540.2, "LAK, whole hole": 539.49}, {"member": "cell 5, site 148, O 78 (In2)", "r²SCAN, whole hole": 538.96, "r²SCAN, half a hole": 539.56, "LAK, whole hole": 538.94}, {"member": "cell 5, site 97, O 97 (In2Zn)", "r²SCAN, whole hole": 539.11, "r²SCAN, half a hole": 539.68, "LAK, whole hole": 539.15}, {"member": "cell 6, site 116, O 116 (In2Zn)", "r²SCAN, whole hole": 539.39, "r²SCAN, half a hole": 539.94, "LAK, whole hole": 539.43}, {"member": "cell 6, site 132, O 109 (InZn2)", "note": "Its form leaves a lasting rearrangement of the film.", "r²SCAN, whole hole": 539.46, "r²SCAN, half a hole": 540.13, "LAK, whole hole": 539.48}, {"member": "cell 6, site 148, O 85 (In3)", "r²SCAN, whole hole": 539.41, "r²SCAN, half a hole": 540.0, "LAK, whole hole": 539.45}, {"member": "cell 6, site 82, O 161 (In3)", "note": "Its form lies over another that a wider search found at its site.", "r²SCAN, whole hole": 539.64, "r²SCAN, half a hole": 540.11, "LAK, whole hole": 539.66}, {"member": "cell 6, site 82, from a later search, O 161 (In3)", "note": "Its form leaves a lasting rearrangement of the film.", "r²SCAN, whole hole": 539.63, "r²SCAN, half a hole": 540.08, "LAK, whole hole": 539.65}, {"member": "cell 7, site 108, O 142 (In2Zn)", "r²SCAN, whole hole": 539.42, "r²SCAN, half a hole": 540.02, "LAK, whole hole": 539.44}, {"member": "cell 7, site 131, O 117 (In3)", "r²SCAN, whole hole": 538.9, "r²SCAN, half a hole": 539.46, "LAK, whole hole": 538.91}, {"member": "cell 7, site 147, O 73 (Zn3)", "r²SCAN, whole hole": 539.36, "r²SCAN, half a hole": 540.09, "LAK, whole hole": 539.35}, {"member": "cell 7, site 151, O 137 (In2Zn)", "r²SCAN, whole hole": 539.25, "r²SCAN, half a hole": 539.83, "LAK, whole hole": 539.26}], "agreement": {"margin": 0.1, "all methods": {"on_each_member's_sign": {"agree": 28, "disagree": 0}, "on_each_pair's_order": {"agree": 224, "disagree": 6, "too_close_to_tell": 148}}, "r²SCAN, half a hole against r²SCAN, whole hole": {"on_each_member's_sign": {"agree": 28, "disagree": 0}, "on_each_pair's_order": {"agree": 238, "disagree": 2, "too_close_to_tell": 138}, "mean_difference": 0.58, "mean_absolute_difference_as_percent_of_the_mean_size": 0.1, "mean_absolute_difference_in_changes_between_members_as_percent_of_their_mean_size": 37.0}, "LAK, whole hole against r²SCAN, whole hole": {"on_each_member's_sign": {"agree": 28, "disagree": 0}, "on_each_pair's_order": {"agree": 271, "disagree": 0, "too_close_to_tell": 107}, "mean_difference": 0.00286, "mean_absolute_difference_as_percent_of_the_mean_size": 0.0, "mean_absolute_difference_in_changes_between_members_as_percent_of_their_mean_size": 14.7}}}, {"quantity": "the change from the perfect film in the edge of a hydroxyl's O at charge +1, in eV", "methods_and_checks": ["Plane-wave PAW DFT in VASP 6.6.1, with the potentials In_d, Ga_d_GW, Zn, O and H, at 450 eV, in a periodic amorphous cell of about 72 metal atoms, made self-consistent at the one k-point (¼, ¼, ¼). Each run begins with a rough one in PBEsol, which in a charged cell gives a BRMIX warning, as it starts from neutral atoms. Every run is a single point at a structure that r²SCAN relaxed in our DFT code, in a cell that a learned potential had quenched. A defect's structure is a minimum from a search about one site. It needn't be the lowest there, nor its charge the stable one. The cell has one defect for about 100 O, and a uniform background cancels any charge. Its O are matched to the perfect film's by the least movement, which also names any vacant site, and a distance from the defect is from the nearest of that site and its H. The O K edge is the absorption of X-rays by one O's 1s electron, in the dipole approximation, as the mean of three polarisations. The cell is made self-consistent, without spin, with a whole 1s electron or half of one taken from that O and from the cell, in the meta-GGA r²SCAN or LAK. With that density held, the empty levels are found at four special k-points. A line's energy is its level, plus the cost in total energy of the whole hole in the same functional, plus one constant for each method, which puts crystalline ZnO's highest peak at 537.6 eV, the median of seven published spectra, which span 1.1 eV. Lines are Gaussians, 1 eV wide at half height, and there are no vibrations or excitations of a second electron. Everything is for 528 to 548 eV. The edge is where the cross-section first reaches 0.25 Mb, the mean energy is weighted by it, and a peak is a maximum that stands out by 3% of the highest. An initial-state shift is the depth of r²SCAN's 1s level with no hole, less the mean in the perfect cell. For that, the levels of the half of the atoms that lie furthest from the defect are aligned with the perfect cell's. The O is the hydroxyl's, or at a vacancy the one within 4 Å whose level the vacancy changes most, up or down. It's compared with the O at the same site of the perfect film. A film's spectrum would be the mean over all its O. The initial-state shifts aren't corrected for the charged defect's periodic images or background. In, Ga and Zn count as bonded to O within 2.65, 2.35 and 2.5 Å, and to H within 2.45, 2.2 and 2.25, and H to O within 1.3. At three sites in r²SCAN with a whole hole, a 3×3×3 mesh in place of the four k-points changed the cross-section by 1% on average, and moved the edge and peaks by at most 0.1 eV, though a faint peak can come or go. No larger cell was tried, and no second code has repeated a spectrum. Six measured peaks of crystalline β-Ga₂O₃, In₂O₃ and Mg(OH)₂ were compared with our nearest ones. On the scale that we had fixed beforehand, from the highest peaks of ZnO and MgO, r²SCAN's with a whole hole were 1.0 eV off on average, or 30% of the peaks' spacing, which misses our bar of 15%. That matched different peaks of MgO, so after seeing the spectra we set the scale here on ZnO alone. On it the miss is 0.5 eV (15%) with a whole hole in either functional, which is no fresh test. Half a hole does as well on the oxides, but gives no separate first peak in the hydroxide. The heights weren't checked, and we found no measured spectrum of a film like these or of a defect."], "members": [{"member": "cell 1, site 74, O 74 (In2Zn)", "note": "Its form leaves a lasting rearrangement of the film.", "r²SCAN, whole hole": 1.96, "r²SCAN, half a hole": 2.09, "LAK, whole hole": 2.1}, {"member": "cell 1, site 76, O 96 (In2Zn)", "note": "Its form leaves a lasting rearrangement of the film.", "r²SCAN, whole hole": 1.88, "r²SCAN, half a hole": 2.11, "LAK, whole hole": 1.96}, {"member": "cell 1, site 87, O 84 (Zn3)", "note": "Its form leaves a lasting rearrangement of the film. Its form relaxes to another structure in HSE06.", "r²SCAN, whole hole": 2.02, "r²SCAN, half a hole": 2.29, "LAK, whole hole": 2.08}, {"member": "cell 1, site 97, O 146 (In3)", "note": "Its form leaves a lasting rearrangement of the film.", "r²SCAN, whole hole": 2.18, "r²SCAN, half a hole": 2.36, "LAK, whole hole": 2.22}, {"member": "cell 2, site 108, O 154 (InZn2)", "note": "Its form leaves a lasting rearrangement of the film.", "r²SCAN, whole hole": 1.99, "r²SCAN, half a hole": 2.2, "LAK, whole hole": 2.07}, {"member": "cell 2, site 135, O 117 (In2Zn)", "r²SCAN, whole hole": 1.8, "r²SCAN, half a hole": 1.9, "LAK, whole hole": 1.94}, {"member": "cell 2, site 75, O 113 (In3)", "r²SCAN, whole hole": 1.92, "r²SCAN, half a hole": 2.2, "LAK, whole hole": 2.01}, {"member": "cell 2, site 93, O 121 (InZn2)", "r²SCAN, whole hole": 2.14, "r²SCAN, half a hole": 2.74, "LAK, whole hole": 2.06}, {"member": "cell 3, site 123, O 91 (Zn3)", "r²SCAN, whole hole": 1.26, "r²SCAN, half a hole": 1.37, "LAK, whole hole": 1.35}, {"member": "cell 3, site 139, O 129 (In2Zn)", "note": "Its form leaves a lasting rearrangement of the film.", "r²SCAN, whole hole": 1.53, "r²SCAN, half a hole": 1.59, "LAK, whole hole": 1.63}, {"member": "cell 3, site 153, O 151 (In3)", "note": "Its form leaves a lasting rearrangement of the film.", "r²SCAN, whole hole": 0.91, "r²SCAN, half a hole": 1.0, "LAK, whole hole": 1.03}, {"member": "cell 3, site 90, O 90 (InZn2)", "r²SCAN, whole hole": 1.47, "r²SCAN, half a hole": 1.61, "LAK, whole hole": 1.62}, {"member": "cell 4, site 109, O 122 (In3)", "note": "Its form leaves a lasting rearrangement of the film.", "r²SCAN, whole hole": 1.91, "r²SCAN, half a hole": 1.99, "LAK, whole hole": 2.03}, {"member": "cell 4, site 139, O 85 (In2Zn)", "r²SCAN, whole hole": 1.5, "r²SCAN, half a hole": 1.61, "LAK, whole hole": 1.62}, {"member": "cell 4, site 161, O 161 (Zn3)", "note": "Its form leaves a lasting rearrangement of the film.", "r²SCAN, whole hole": 1.87, "r²SCAN, half a hole": 2.36, "LAK, whole hole": 1.92}, {"member": "cell 5, site 105, O 105 (InZn2)", "r²SCAN, whole hole": 2.25, "r²SCAN, half a hole": 2.11, "LAK, whole hole": 2.37}, {"member": "cell 5, site 127, O 127 (InZn2)", "r²SCAN, whole hole": 2.27, "r²SCAN, half a hole": 2.42, "LAK, whole hole": 2.36}, {"member": "cell 5, site 148, O 78 (In2)", "r²SCAN, whole hole": 1.83, "r²SCAN, half a hole": 2.06, "LAK, whole hole": 1.92}, {"member": "cell 5, site 97, O 97 (In2Zn)", "r²SCAN, whole hole": 1.67, "r²SCAN, half a hole": 1.83, "LAK, whole hole": 1.83}, {"member": "cell 6, site 116, O 116 (In2Zn)", "r²SCAN, whole hole": 1.66, "r²SCAN, half a hole": 1.76, "LAK, whole hole": 1.82}, {"member": "cell 6, site 132, O 109 (InZn2)", "note": "Its form leaves a lasting rearrangement of the film.", "r²SCAN, whole hole": 1.53, "r²SCAN, half a hole": 1.85, "LAK, whole hole": 1.64}, {"member": "cell 6, site 148, O 85 (In3)", "r²SCAN, whole hole": 2.02, "r²SCAN, half a hole": 2.12, "LAK, whole hole": 2.17}, {"member": "cell 6, site 82, O 161 (In3)", "note": "Its form lies over another that a wider search found at its site.", "r²SCAN, whole hole": 1.94, "r²SCAN, half a hole": 1.83, "LAK, whole hole": 2.15}, {"member": "cell 6, site 82, from a later search, O 161 (In3)", "note": "Its form leaves a lasting rearrangement of the film.", "r²SCAN, whole hole": 1.98, "r²SCAN, half a hole": 1.84, "LAK, whole hole": 2.19}, {"member": "cell 7, site 108, O 142 (In2Zn)", "r²SCAN, whole hole": 1.64, "r²SCAN, half a hole": 1.94, "LAK, whole hole": 1.76}, {"member": "cell 7, site 131, O 117 (In3)", "r²SCAN, whole hole": 2.27, "r²SCAN, half a hole": 2.43, "LAK, whole hole": 2.38}, {"member": "cell 7, site 147, O 73 (Zn3)", "r²SCAN, whole hole": 1.75, "r²SCAN, half a hole": 1.97, "LAK, whole hole": 1.85}, {"member": "cell 7, site 151, O 137 (In2Zn)", "r²SCAN, whole hole": 2.04, "r²SCAN, half a hole": 2.36, "LAK, whole hole": 2.14}], "agreement": {"margin": 0.1, "all methods": {"on_each_member's_sign": {"agree": 28, "disagree": 0}, "on_each_pair's_order": {"agree": 237, "disagree": 29, "too_close_to_tell": 112}}, "r²SCAN, half a hole against r²SCAN, whole hole": {"on_each_member's_sign": {"agree": 28, "disagree": 0}, "on_each_pair's_order": {"agree": 256, "disagree": 14, "too_close_to_tell": 108}, "mean_difference": 0.17, "mean_absolute_difference_as_percent_of_the_mean_size": 10.8, "mean_absolute_difference_in_changes_between_members_as_percent_of_their_mean_size": 50.0}, "LAK, whole hole against r²SCAN, whole hole": {"on_each_member's_sign": {"agree": 28, "disagree": 0}, "on_each_pair's_order": {"agree": 286, "disagree": 2, "too_close_to_tell": 90}, "mean_difference": 0.108, "mean_absolute_difference_as_percent_of_the_mean_size": 6.2, "mean_absolute_difference_in_changes_between_members_as_percent_of_their_mean_size": 16.3}}}, {"quantity": "the change from the perfect film in the mean energy of a hydroxyl's O at charge +1, in eV", "methods_and_checks": ["Plane-wave PAW DFT in VASP 6.6.1, with the potentials In_d, Ga_d_GW, Zn, O and H, at 450 eV, in a periodic amorphous cell of about 72 metal atoms, made self-consistent at the one k-point (¼, ¼, ¼). Each run begins with a rough one in PBEsol, which in a charged cell gives a BRMIX warning, as it starts from neutral atoms. Every run is a single point at a structure that r²SCAN relaxed in our DFT code, in a cell that a learned potential had quenched. A defect's structure is a minimum from a search about one site. It needn't be the lowest there, nor its charge the stable one. The cell has one defect for about 100 O, and a uniform background cancels any charge. Its O are matched to the perfect film's by the least movement, which also names any vacant site, and a distance from the defect is from the nearest of that site and its H. The O K edge is the absorption of X-rays by one O's 1s electron, in the dipole approximation, as the mean of three polarisations. The cell is made self-consistent, without spin, with a whole 1s electron or half of one taken from that O and from the cell, in the meta-GGA r²SCAN or LAK. With that density held, the empty levels are found at four special k-points. A line's energy is its level, plus the cost in total energy of the whole hole in the same functional, plus one constant for each method, which puts crystalline ZnO's highest peak at 537.6 eV, the median of seven published spectra, which span 1.1 eV. Lines are Gaussians, 1 eV wide at half height, and there are no vibrations or excitations of a second electron. Everything is for 528 to 548 eV. The edge is where the cross-section first reaches 0.25 Mb, the mean energy is weighted by it, and a peak is a maximum that stands out by 3% of the highest. An initial-state shift is the depth of r²SCAN's 1s level with no hole, less the mean in the perfect cell. For that, the levels of the half of the atoms that lie furthest from the defect are aligned with the perfect cell's. The O is the hydroxyl's, or at a vacancy the one within 4 Å whose level the vacancy changes most, up or down. It's compared with the O at the same site of the perfect film. A film's spectrum would be the mean over all its O. The initial-state shifts aren't corrected for the charged defect's periodic images or background. In, Ga and Zn count as bonded to O within 2.65, 2.35 and 2.5 Å, and to H within 2.45, 2.2 and 2.25, and H to O within 1.3. At three sites in r²SCAN with a whole hole, a 3×3×3 mesh in place of the four k-points changed the cross-section by 1% on average, and moved the edge and peaks by at most 0.1 eV, though a faint peak can come or go. No larger cell was tried, and no second code has repeated a spectrum. Six measured peaks of crystalline β-Ga₂O₃, In₂O₃ and Mg(OH)₂ were compared with our nearest ones. On the scale that we had fixed beforehand, from the highest peaks of ZnO and MgO, r²SCAN's with a whole hole were 1.0 eV off on average, or 30% of the peaks' spacing, which misses our bar of 15%. That matched different peaks of MgO, so after seeing the spectra we set the scale here on ZnO alone. On it the miss is 0.5 eV (15%) with a whole hole in either functional, which is no fresh test. Half a hole does as well on the oxides, but gives no separate first peak in the hydroxide. The heights weren't checked, and we found no measured spectrum of a film like these or of a defect."], "members": [{"member": "cell 1, site 74, O 74 (In2Zn)", "note": "Its form leaves a lasting rearrangement of the film.", "r²SCAN, whole hole": 0.97, "r²SCAN, half a hole": 1.49, "LAK, whole hole": 1.03}, {"member": "cell 1, site 76, O 96 (In2Zn)", "note": "Its form leaves a lasting rearrangement of the film.", "r²SCAN, whole hole": 0.76, "r²SCAN, half a hole": 1.18, "LAK, whole hole": 0.74}, {"member": "cell 1, site 87, O 84 (Zn3)", "note": "Its form leaves a lasting rearrangement of the film. Its form relaxes to another structure in HSE06.", "r²SCAN, whole hole": 0.75, "r²SCAN, half a hole": 1.22, "LAK, whole hole": 0.75}, {"member": "cell 1, site 97, O 146 (In3)", "note": "Its form leaves a lasting rearrangement of the film.", "r²SCAN, whole hole": 0.93, "r²SCAN, half a hole": 1.42, "LAK, whole hole": 0.9}, {"member": "cell 2, site 108, O 154 (InZn2)", "note": "Its form leaves a lasting rearrangement of the film.", "r²SCAN, whole hole": 0.98, "r²SCAN, half a hole": 1.44, "LAK, whole hole": 0.98}, {"member": "cell 2, site 135, O 117 (In2Zn)", "r²SCAN, whole hole": 0.91, "r²SCAN, half a hole": 1.28, "LAK, whole hole": 0.97}, {"member": "cell 2, site 75, O 113 (In3)", "r²SCAN, whole hole": 1.19, "r²SCAN, half a hole": 1.65, "LAK, whole hole": 1.16}, {"member": "cell 2, site 93, O 121 (InZn2)", "r²SCAN, whole hole": 1.21, "r²SCAN, half a hole": 1.71, "LAK, whole hole": 1.18}, {"member": "cell 3, site 123, O 91 (Zn3)", "r²SCAN, whole hole": 1.03, "r²SCAN, half a hole": 1.42, "LAK, whole hole": 1.09}, {"member": "cell 3, site 139, O 129 (In2Zn)", "note": "Its form leaves a lasting rearrangement of the film.", "r²SCAN, whole hole": 1.45, "r²SCAN, half a hole": 1.93, "LAK, whole hole": 1.5}, {"member": "cell 3, site 153, O 151 (In3)", "note": "Its form leaves a lasting rearrangement of the film.", "r²SCAN, whole hole": 0.72, "r²SCAN, half a hole": 1.1, "LAK, whole hole": 0.76}, {"member": "cell 3, site 90, O 90 (InZn2)", "r²SCAN, whole hole": 0.92, "r²SCAN, half a hole": 1.39, "LAK, whole hole": 1.0}, {"member": "cell 4, site 109, O 122 (In3)", "note": "Its form leaves a lasting rearrangement of the film.", "r²SCAN, whole hole": 1.65, "r²SCAN, half a hole": 2.1, "LAK, whole hole": 1.67}, {"member": "cell 4, site 139, O 85 (In2Zn)", "r²SCAN, whole hole": 1.28, "r²SCAN, half a hole": 1.67, "LAK, whole hole": 1.34}, {"member": "cell 4, site 161, O 161 (Zn3)", "note": "Its form leaves a lasting rearrangement of the film.", "r²SCAN, whole hole": 0.91, "r²SCAN, half a hole": 1.41, "LAK, whole hole": 0.98}, {"member": "cell 5, site 105, O 105 (InZn2)", "r²SCAN, whole hole": 0.85, "r²SCAN, half a hole": 1.4, "LAK, whole hole": 0.93}, {"member": "cell 5, site 127, O 127 (InZn2)", "r²SCAN, whole hole": 1.04, "r²SCAN, half a hole": 1.48, "LAK, whole hole": 1.11}, {"member": "cell 5, site 148, O 78 (In2)", "r²SCAN, whole hole": 0.74, "r²SCAN, half a hole": 1.21, "LAK, whole hole": 0.74}, {"member": "cell 5, site 97, O 97 (In2Zn)", "r²SCAN, whole hole": 0.78, "r²SCAN, half a hole": 1.14, "LAK, whole hole": 0.83}, {"member": "cell 6, site 116, O 116 (In2Zn)", "r²SCAN, whole hole": 1.1, "r²SCAN, half a hole": 1.48, "LAK, whole hole": 1.15}, {"member": "cell 6, site 132, O 109 (InZn2)", "note": "Its form leaves a lasting rearrangement of the film.", "r²SCAN, whole hole": 0.86, "r²SCAN, half a hole": 1.26, "LAK, whole hole": 0.88}, {"member": "cell 6, site 148, O 85 (In3)", "r²SCAN, whole hole": 1.34, "r²SCAN, half a hole": 1.76, "LAK, whole hole": 1.37}, {"member": "cell 6, site 82, O 161 (In3)", "note": "Its form lies over another that a wider search found at its site.", "r²SCAN, whole hole": 1.34, "r²SCAN, half a hole": 1.8, "LAK, whole hole": 1.37}, {"member": "cell 6, site 82, from a later search, O 161 (In3)", "note": "Its form leaves a lasting rearrangement of the film.", "r²SCAN, whole hole": 1.33, "r²SCAN, half a hole": 1.77, "LAK, whole hole": 1.36}, {"member": "cell 7, site 108, O 142 (In2Zn)", "r²SCAN, whole hole": 1.1, "r²SCAN, half a hole": 1.5, "LAK, whole hole": 1.15}, {"member": "cell 7, site 131, O 117 (In3)", "r²SCAN, whole hole": 0.88, "r²SCAN, half a hole": 1.41, "LAK, whole hole": 0.9}, {"member": "cell 7, site 147, O 73 (Zn3)", "r²SCAN, whole hole": 0.91, "r²SCAN, half a hole": 1.43, "LAK, whole hole": 0.96}, {"member": "cell 7, site 151, O 137 (In2Zn)", "r²SCAN, whole hole": 0.83, "r²SCAN, half a hole": 1.3, "LAK, whole hole": 0.86}], "agreement": {"margin": 0.1, "all methods": {"on_each_member's_sign": {"agree": 28, "disagree": 0}, "on_each_pair's_order": {"agree": 242, "disagree": 0, "too_close_to_tell": 136}}, "r²SCAN, half a hole against r²SCAN, whole hole": {"on_each_member's_sign": {"agree": 28, "disagree": 0}, "on_each_pair's_order": {"agree": 251, "disagree": 0, "too_close_to_tell": 127}, "mean_difference": 0.45, "mean_absolute_difference_as_percent_of_the_mean_size": 43.8, "mean_absolute_difference_in_changes_between_members_as_percent_of_their_mean_size": 22.5}, "LAK, whole hole against r²SCAN, whole hole": {"on_each_member's_sign": {"agree": 28, "disagree": 0}, "on_each_pair's_order": {"agree": 275, "disagree": 0, "too_close_to_tell": 103}, "mean_difference": 0.0321, "mean_absolute_difference_as_percent_of_the_mean_size": 3.9, "mean_absolute_difference_in_changes_between_members_as_percent_of_their_mean_size": 14.1}}}]}